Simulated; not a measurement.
{"formula": "Hg3CdS4", "space_group": "Pmn2_1", "property": "point defect", "of": {"defect": "Hg vacancy", "site": ["Hg", "2a", 0, 0.1672, 0]}, "method": {"name": "HSE06 supercell at one k-point, with the atoms held where r²SCAN+rVV10 left them after a search in PBEsol, and corrected for its size", "program": "VASP 6.6.1, with our DFT code for the band gap and the permittivities, and pydefect 0.10.1 for the correction"}, "notes": ["Charges from +4 to −2 were calculated, in a supercell of 48 atoms whose images lie 9.9 Å apart. There, at one mean-value k-point, away from Γ, VASP relaxed 49 defect structures with PBEsol, and then, with r²SCAN+rVV10, the best at each charge that the defect held. A relaxation stops, often at its first step in the second functional, once it is predicted to gain under 4 meV more in the first or 8 meV in the second, and that gain is counted. One that runs out of steps may have up to 50 meV left. The size correction (after Kumagai and Oba) uses a static permittivity of 15.6 to 16.8 by axis, from our DFT code's perturbation theory with r²SCAN. That functional gives this crystal a direct gap of only 0.31 eV, so the permittivity is a rough one, from a coarse k-mesh that avoids the points of high symmetry. Of two sites it is on the one that is lowest at a charge of −2, by 0.01 eV in PBEsol. Its other charges were started only there, and on another site its levels may differ.", "Only the nearest neighbours are listed, so longer bonds may be left out."], "caution": "Some of these results are doubtful; see the notes after them.", "structure": {"cell": {"a": 8.323, "b": 7.209, "c": 6.791}, "sites": [["Hg", "2a", 0, 0.1672, 0], ["Hg", "4b", 0.2497, 0.3333, 0.4999], ["Cd", "2a", 0, 0.8327, 0.4997], ["S", "2a", 0, 0.1641, 0.6231], ["S", "2a", 0, 0.8332, 0.1262], ["S", "4b", 0.2486, 0.6673, 0.6229]], "relaxed_in": "r²SCAN+rVV10", "starting_structure": "a calculated one from the Alexandria database"}, "values": {"host_band_gap_eV": 0.89, "stable_charges": null, "transition_levels": [{"charges": "+4/+2", "above_valence_band_eV": null, "below_conduction_band_eV": null}, {"charges": "+2/0", "above_valence_band_eV": null, "below_conduction_band_eV": null}, {"charges": "0/-2", "above_valence_band_eV": null, "below_conduction_band_eV": null}]}, "ground_state": {"method": "r²SCAN+rVV10", "program": "our DFT code", "energy_above_hull_meV_per_atom": 36, "magnetic_order": "none"}, "notes_on_the_results": {"notes": ["VASP then ran HSE06 on six of the defect's structures and on the perfect cell, with the atoms held. Those are the states that were stable in r²SCAN or might become so, and the hybrid hasn't tested any other charge. The valence-band top is the perfect cell's highest level, moved by r²SCAN's step from its k-point to the true top, and the gap of 0.9 eV is HSE06's by our DFT code. These values leave out spin–orbit coupling, which narrows the ground state's gap by 0.04 eV.", "As the Fermi level rises through the gap, the defect's charge seems to go from +4 to +2, then 0, then −2. (+4/+2) isn't settled, and came out 0.24 eV above the valence-band top and 0.65 eV below the conduction-band bottom. It takes more than one electron at once (negative U), and there the charge +3 lies 0.29 eV higher. (+2/0) isn't settled: at a charge of +1, not every starting structure settled in the search for a distortion that traps its electron. Whatever that state's energy, the charges +2 and 0 cross 0.63 eV above the valence-band top and 0.26 eV below the conduction-band bottom. The charge of 0 may not be stable at all, since the state at a charge of +1 may lie lower. (0/−2) isn't settled: at a charge of −1, its hole might trap itself in so polar a crystal, and no distortion that would trap it was calculated. Whatever that state's energy, the charges 0 and −2 cross 0.74 eV above the valence-band top and 0.15 eV below the conduction-band bottom. The charge of 0 may not be stable at all, since the state at a charge of −1 may lie lower.", "Counting from the valence-band top, the study from r²SCAN+rVV10's energies, in the same gap, has (+4/+2) at 0.06 eV; (+2/0) at 0.48 eV; (0/−2) unsettled at 0.61 eV.", "At a charge of −2, its 4 nearest S (at first 2.55 Å away) move about 0.3 Å inwards. At a charge of 0, one S atom nearby moves 1.1 Å towards the site, and then has 1 S at 2.09 Å, while one other S atom moves 1.0 Å towards the site. At a charge of +2, one S atom nearby moves 2.1 Å towards the site, and then has 2 S at 2.08 Å. At a charge of +4, one S atom nearby moves 2.4 Å, into the empty site, and then has 2 S at 1.98 to 2.10 Å, while one other S atom moves 2.1 Å towards the site, and 4 atoms have between them formed 3 S–S bonds of 1.98 to 2.12 Å.", "At a charge of +4 at least one starting structure didn't settle, or rearranged the whole cell, and is left out. At a charge of 0 or above, the vacancy's holes can bond the anions around it in many ways. So further starting structures brought those anions together, or moved one towards the empty site. The most promising new structures, if any, were also relaxed in r²SCAN+rVV10, and count where it finds them clearly lower. A still lower one isn't ruled out. That near the valence-band top, and at so high a charge, (+4/+2) may not lie in the gap at all, given the error of the correction for the cell's size. Not every starting structure settled in the search for a distortion that traps an electron at a charge of +2, so a lower state at a charge of +1 may have been missed.", "These further numbers aren't settled. By HSE06's own states, at +4, +3, +2, +1, 0 and −2, (+2/+1) lies 0.09 eV inside the conduction band.", "The study in r²SCAN has these doubts, which the hybrid hasn't tested. With the Fermi level at the valence-band top, Cd on Hg's site and a distant vacancy of Cd together cost 0.7 eV less, so there this vacancy may turn into such a pair.", "Another form of this crystal is 1 meV per atom lower, so this one may be unstable to a distortion that this supercell can't hold.", "The remaining notes are on the crystal's structure and ground state.", "In r²SCAN+rVV10, a gap as narrow as this crystal's is often half the real one, or less."], "on_the_method": {"known_error": "This sort of defect wasn't checked systematically, but donors' levels deeper than 0.1 eV were 0.3 eV from measured ones on average, and anion vacancies' 0.5 eV."}}, "run_times": {"this_property": ["Our DFT code, r²SCAN single point, 2 runs (16 atoms): 17 s (24 k-points) and 50 s (96 k-points) on 4 vCPUs (AMD EPYC).", "Our DFT code, r²SCAN single point with band energies (16 atoms, 72 k-points, bands at 93 k-points): 28 s on 16 vCPUs (AMD EPYC).", "Our DFT code, r²SCAN single point with band energies (16 atoms, 72 k-points, bands at 4 k-points): 35 s on 4 vCPUs (AMD EPYC).", "Our DFT code, HSE06 single point (16 atoms, 54 k-points): 2.0 min on 32 vCPUs (AMD EPYC).", "Our DFT code, r²SCAN single point with band energies (16 atoms, 54 k-points, bands at 4 k-points): 30 s on 4 vCPUs (AMD EPYC).", "Our DFT code, r²SCAN DFPT permittivity and Born charges with their ground state (16 atoms, 24 k-points): 4.3 min on 16 vCPUs (AMD EPYC).", "Our DFT code, r²SCAN DFPT Γ-point phonons with their ground state (16 atoms, 24 k-points): 37 min on 16 vCPUs (AMD EPYC).", "pydefect, finite-size charge corrections, 56 runs: 2 to 4 s each on 4 vCPUs, summing to 2.4 min.", "Its runs, timed or not, include those on the perfect crystal, and the semilocal search for the defect's structures."]}}